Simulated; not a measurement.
{"formula": "Y4Pt2In5", "space_group": "P2/m", "property": "electric field gradients and quadrupole couplings", "method": {"name": "r²SCAN", "program": "dft", "known_error": "These runs use's own PAW data, which differ from the ground state's."}, "notes": ["The gradients are for atoms at rest. Vzz is the tensor's principal value of largest size. A coupling is the size of eQVzz/h, for the isotope's tabulated quadrupole moment Q (Stone, IAEA, INDC(NDS)-0833, 2021). A site's number counts its element's sites in the structure's order.", "Spin–orbit coupling is left out, which can move the gradients at and beside Pt and In. In our tests it moved some heavy elements' by next to nothing, and Bi's in Bi₂Se₃ by over half.", "We haven't compared a gradient at Pt with measurement, so the known error doesn't cover it."], "values": {"sites": {"Y1": {"Vzz_1e21_V_per_m2": 2.2, "asymmetry": 0.56}, "Y2": {"Vzz_1e21_V_per_m2": 4.17, "asymmetry": 0.12}, "Pt": {"Vzz_1e21_V_per_m2": 35.4, "asymmetry": 0.28, "Vzz_axis": "along b"}, "In1": {"Vzz_1e21_V_per_m2": -16.0, "asymmetry": 0.14, "isotope": "115In", "quadrupole_coupling_size_MHz": 298, "highest_NQR_line_MHz": 49.6}, "In2": {"Vzz_1e21_V_per_m2": -12.4, "asymmetry": 0.1, "isotope": "115In", "quadrupole_coupling_size_MHz": 231, "highest_NQR_line_MHz": 38.4}, "In3": {"Vzz_1e21_V_per_m2": -10.0, "asymmetry": 0.2, "isotope": "115In", "quadrupole_coupling_size_MHz": 188, "highest_NQR_line_MHz": 31.2}}}, "structure": {"cell": {"a": 7.665, "b": 3.611, "c": 9.73, "beta": 94.23}, "sites": [["Y", "2m", 0.2742, 0, 0.5574], ["Y", "2m", 0.3255, 0, 0.1407], ["Pt", "2n", 0.4276, 0.5, 0.3603], ["In", "1b", 0, 0.5, 0], ["In", "2n", 0.0472, 0.5, 0.3178], ["In", "2n", 0.3228, 0.5, 0.8477]], "relaxed_in": "r²SCAN", "starting_structure": "a calculated one from the Alexandria database"}, "ground_state": {"method": "r²SCAN", "program": "dft", "energy_above_hull_meV_per_atom": 61, "magnetic_order": "none"}, "notes_on_the_results": {"notes": ["By Löwdin's projections in the DFT code, Pt's d orbitals hold 9.00 electrons, and dxy + dx²−y² − (dxz + dyz)/2 − dz² is −0.02, with z along the axis of Vzz. These counts move charge from anions to cations, so they compare only between sites with like neighbours, and to about 0.03 electron. A positive imbalance makes Vzz more positive, but uneven p orbitals, which aren't counted, often outweigh it.", "The gradient at Pt is what is left of large parts that cancel.", "At Y1, Y2, In1, In2 and In3, a coarser mesh of k-points may change the gradient by up to a quarter, or by 0.04 × 10²¹ V/m² where it is small."]}, "run_times": {"this_property": ["r²SCAN single point with electric field gradients (11 atoms, 720 k-points): 94 s on 4 vCPUs (Intel Xeon).", "r²SCAN single point with electric field gradients on a coarser k-mesh as a check (11 atoms, 320 k-points): 88 s on 4 vCPUs (Intel Xeon).", "r²SCAN single point (11 atoms, 320 k-points): 17 s on 16 vCPUs (AMD EPYC).", "Together these used 17 vCPU-minutes."]}}